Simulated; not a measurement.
{"formula": "SrTiO3", "space_group": "Pm-3m", "property": "a dopant's or impurity's charge states, levels and formation energy", "of": {"defect": "H on O's site"}, "series": ["Guests on O's site in SrTiO3 (Pm-3m)", "H on O's site in different crystals"], "results": {"r²SCAN": {"method": {"name": "r²SCAN supercell at one k-point, searched from several starting structures in PBEsol, corrected for its size, and set against HSE06's band edges, with the energies of the states that are stable or nearly so from a larger supercell of 130 atoms", "program": "VASP 6.6.1 for the supercells and the alignment of the band edges, and our DFT code for the host's permittivities, gap in HSE06 and competing phases, with our own scripts for the search, the relaxations and the size correction", "known_error": "As it's run here, 16 levels of single donors were 0.12 eV from measured ones on average, or 39% of their mean depth. It gave no value for 4 more, which may be the harder ones. The tests of the method as it's run here weren't blind: the calculation, and our rules for which values count, were refined after results on those cases had been seen, though nothing was fitted to them. With earlier builds and no larger supercell, a blind test missed our pass mark on 20 donors, whose depths were 0.15 eV from measured ones on average (75% of the mean depth). Formation energies were checked only for 8 interstitial 3d metals in Si, and were 0.43 eV (16%) from measured ones on average, and mostly too low.", "formation_energies": "They are VASP's, all lowered by 0.10 eV, which is our DFT code's difference from it on single points at a charge of +1, each with its own elements. That is because VASP's PAW files here are lighter."}, "values": {"host_band_gap_in_HSE06_eV": 3.33, "stable_charges": [1, 0], "further_charges_may_be_stable": true, "transition_levels": [{"charges": "+1/0", "rests_on": "a hydrogen-like model with r²SCAN's band mass", "above_valence_band_eV": 3.33, "below_conduction_band_eV": 0.0, "kind": "shallow donor"}], "formation_energy_with_fermi_level_at_valence_band_top_eV": {"+1": -3.55, "0": -0.22}, "formation_energy_with_fermi_level_in_mid_gap_eV": -1.89, "growth_for_these_energies": {"favours_the_defect": "most", "chemical_potentials_from_elements_at_0_K_eV": {"H": -0.71, "O": -5.39}, "in_equilibrium_with": ["H₂ gas at 1000 K and 1 bar", "solid Ti₂O from the Materials Project", "solid Sr₄Ti₃O₁₀ from the Materials Project"]}}, "bader_charges": {"method": "Bader's partition of r²SCAN's density in our DFT code, on VASP's structures and spins, in units of e. They are usually much smaller than formal charges.", "by_the_cell's_charge": {"+1": {"guest": -0.66, "atom_that_it_replaces": -1.32, "nearest_neighbours": [{"element": "Sr", "count": 4, "mean_charge": 1.63, "in_the_perfect_crystal": 1.63}, {"element": "Ti", "count": 2, "mean_charge": 2.28, "in_the_perfect_crystal": 2.34}]}}}, "second_code": {"method": "Our DFT code repeated the stable states in r²SCAN as single points on VASP's structures and spins, with its own PAW files and its own energies of the elements. It then searched each for a lower electronic state, with the spin free and the atoms held. The structures, the band edges, any change in a larger supercell and any hydrogen-like estimate are taken from the first calculation, so those aren't checked.", "formation_energy_from_the_elements_in_mid_gap": {"VASP_eV": 2.9, "dft_eV": 2.79, "difference_as_percent": -3.6}, "search_by_charge": {"+1": "It found no state more than 0.05 eV lower."}}}, "HSE06": {"method": {"name": "HSE06 supercell at one k-point, with the atoms relaxed from where r²SCAN left them after a search in PBEsol, and corrected for its size, with r²SCAN's changes of energy in a larger supercell of 130 atoms", "program": "Our DFT code, after the semilocal runs in VASP 6.6.1, with our own scripts for the search, the relaxations and the size correction", "known_error": "As it's run here, 19 levels of single donors were 0.10 eV from measured ones on average, or 32% of their mean depth. It gave no value for 1 more, which may be the harder ones. The tests of the method as it's run here weren't blind: the calculation, and our rules for which values count, were refined after results on those cases had been seen, though nothing was fitted to them. With an earlier build of VASP, no larger supercell and the atoms held, a blind test missed our pass mark on 20 donors, whose depths were 0.13 eV from measured ones on average (59% of the mean depth)."}, "values": {"host_band_gap_eV": 3.33, "stable_charges": [1, 0], "further_charges_may_be_stable": true, "transition_levels": [{"charges": "+1/0", "rests_on": "a hydrogen-like model with r²SCAN's band mass", "above_valence_band_eV": 3.33, "below_conduction_band_eV": 0.0, "kind": "shallow donor"}]}}, "DD-RSH-CAM": {"method": {"name": "DD-RSH-CAM supercell at one k-point, with the atoms relaxed from where r²SCAN left them after a search in PBEsol, and corrected for its size, with r²SCAN's changes of energy in a larger supercell of 130 atoms", "program": "Our DFT code, after the semilocal runs in VASP 6.6.1, with our own scripts for the search, the relaxations and the size correction", "known_error": "As it's run here, 20 levels of single donors were 0.15 eV from measured ones on average, or 50% of their mean depth, and mostly too deep. The tests of the method as it's run here weren't blind: the calculation, and our rules for which values count, were refined after results on those cases had been seen, though nothing was fitted to them. With an earlier build of VASP, no larger supercell and the atoms held, a blind test missed our pass mark on 17 donors, whose depths were 0.19 eV from measured ones on average (79% of the mean depth)."}, "values": {"host_band_gap_eV": 4.27, "stable_charges": [1, 0], "further_charges_may_be_stable": true, "transition_levels": [{"charges": "+1/0", "above_valence_band_eV": 3.94, "below_conduction_band_eV": 0.33}], "capture_of_a_carrier": {"charge_before": 0, "captures": "hole", "zero_phonon_line_eV": 3.94, "relaxation_energy_eV": 0.7, "mean_phonon_energy_meV": 97, "huang_rhys_factor": 7.2, "classical_barrier_to_nonradiative_capture_eV": 3.76, "emission_peak_if_radiative_eV": 3.24, "emission_width_at_300_K_eV": 0.63}}}}, "agreement": "The functionals r²SCAN, HSE06 and DD-RSH-CAM agree that this defect can turn positive (a donor level), and that it is stable at a charge of +1 and 0. A level counts here however deep it is, and needn't dope the crystal. Further charges may be stable in each. The one level that can be compared is (+1/0): r²SCAN, HSE06 and DD-RSH-CAM put it 100%, 100% and 92% of the way up their gaps, and differ by 8% of the gap. In r²SCAN and HSE06 it is taken as shallow, with a hydrogen-like model's depth. These results aren't independent: the hybrids start from r²SCAN's structures and spins, or from each other's, and try no other charge, and r²SCAN takes HSE06's band edges.", "formation_energy_from_the_elements_in_mid_gap": {"about": "The guest comes from its element at 0 K, and any atom that it replaces returns to its own, so no compound limits their chemical potentials. The Fermi level is in the middle of HSE06's gap, and each method has its own lowest charge there. The elements have r²SCAN's structures and magnetic orders in each method, but for weak moments and moves worth under 0.05 eV, and any change that r²SCAN found in a larger supercell is added in each. Unless it's noted otherwise, the r²SCAN and rev-vdW-DF2 values are VASP's, shifted by our DFT code's difference from it on single points in r²SCAN. The HSE06 value comes from the same code and supercells as its levels, with no dispersion forces. The rev-vdW-DF2 value comes from single points in VASP on r²SCAN's structures and spins, at each charge within 0.5 eV of the lowest in r²SCAN. HSE06's and rev-vdW-DF2's formation energies haven't been checked against measurements.", "r²SCAN": {"program": "VASP, shifted towards our DFT code", "charge": 1, "energy_eV": 2.79}, "HSE06": {"program": "our DFT code", "charge": 1, "energy_eV": 2.54, "by_charge_with_fermi_level_at_valence_band_top_eV": {"+1": 0.87}}, "rev-vdW-DF2": {"program": "VASP, shifted towards our DFT code", "charge": 1, "energy_eV": 2.84}, "agreement": {"on_the_sign": "they agree", "spread_eV": 0.3, "spread_as_percent_of_the_mean_size": 11}}, "explaining_quantities": {"about": "These are for the first supercell, and the charges that came out stable, except those whose energy is only an estimate. Each functional relaxes from the last one's structure, and stops once it's predicted to gain under 8 meV more (16 in r²SCAN, after its first step), so distances may be a few hundredths of an Å off its own minimum, or still the last one's. One k-point can split bonds that should be equal, by as much as 6% for a soft centre in a narrow gap, and so a splitting of that size doesn't show a real distortion. A guest's move off its site may be false too. Orbitals are Kohn–Sham ones at the supercell's one k-point, which misses the band edges, and count from that functional's own valence-band top with no correction for the cell's charge, so they aren't transition levels. The nearest atoms needn't all be bonded.", "host_band_edges_on_r²SCAN's_structure_with_the_mean_potentials_aligned": {"r²SCAN": {"valence_band_top_eV": 0.0, "conduction_band_bottom_eV": 2.24}, "HSE06": {"valence_band_top_eV": -0.7, "conduction_band_bottom_eV": 2.63}}, "r²SCAN": {"moments_and_shares": "within VASP's atomic spheres", "nearest_atoms_of_the_replaced_atom_Å": {"Ti": [1.95, 1.95]}, "by_charge": {"+1": {"no_atom_moved_in_this_functional": true, "nearest_atoms_Å": {"Ti": [2.05, 2.05]}, "guest_off_its_site_Å": 0.01, "largest_move_of_a_host_atom_Å": 0.1, "the_cell's_moment_μB": 0, "highest_filled_orbital": {"eV": -0.16, "percent_on_the_guest": 0}, "lowest_empty_orbital": {"eV": 2.63, "percent_on_the_guest": 0}}}}, "HSE06": {"moments_and_shares": "Hirshfeld's and Voronoi's, in our DFT code", "nearest_atoms_of_the_replaced_atom_Å": {"Ti": [1.95, 1.95]}, "by_charge": {"+1": {"nearest_atoms_Å": {"Ti": [2.07, 2.07]}, "guest_off_its_site_Å": 0.01, "largest_move_of_a_host_atom_Å": 0.12, "the_cell's_moment_μB": 0, "highest_filled_orbital": {"eV": -0.13, "percent_on_the_guest": 28}, "lowest_empty_orbital": {"eV": 3.76, "percent_on_the_guest": 0}}}}, "DD-RSH-CAM": {"moments_and_shares": "Hirshfeld's and Voronoi's, in our DFT code", "nearest_atoms_of_the_replaced_atom_Å": {"Ti": [1.95, 1.95]}, "by_charge": {"+1": {"nearest_atoms_Å": {"Ti": [2.08, 2.08]}, "guest_off_its_site_Å": 0.0, "largest_move_of_a_host_atom_Å": 0.13, "the_cell's_moment_μB": 0, "highest_filled_orbital": {"eV": -0.04, "percent_on_the_guest": 33}, "lowest_empty_orbital": {"eV": 4.72, "percent_on_the_guest": 0}}, "0": {"nearest_atoms_Å": {"Ti": [2.05, 2.08]}, "guest_off_its_site_Å": 0.02, "largest_move_of_a_host_atom_Å": 0.11, "the_cell's_moment_μB": 1, "moment_on_the_guest_μB": 0.0, "highest_filled_orbital": {"eV": 2.3, "percent_on_the_guest": 0}, "lowest_empty_orbital": {"eV": 4.71, "percent_on_the_guest": 0}}}}}, "structure": {"host": {"relaxed_in": "r²SCAN", "relaxed_by": "our DFT code", "cell": {"a": 3.907}, "sites": [["Sr", "1a", 0, 0, 0], ["Ti", "1b", 0.5, 0.5, 0.5], ["O", "3c", 0, 0.5, 0.5]], "starting_structure": "a measured one from the Crystallography Open Database"}, "defect_in_r²SCAN": {"supercell_vectors_Å": [[3.907, 7.813, 3.907], [3.907, 3.907, -7.813], [-3.907, 7.813, -3.907]], "the_16_nearest_atoms_from_the_guest_by_charge_Å": {"+1": [["Ti", -2.05, 0.0, 0.0], ["Ti", 2.05, 0.0, 0.01], ["O", 1.85, 1.93, 0.0], ["O", -1.85, -1.93, 0.0], ["O", 1.86, -1.93, 0.01], ["O", -1.86, 1.93, 0.01], ["O", -1.86, 0.0, 1.94], ["O", 1.88, 0.0, -1.93], ["O", 1.88, 0.0, 1.94], ["O", -1.89, 0.0, -1.93], ["Sr", -0.01, -1.97, -1.97], ["Sr", -0.01, 1.97, -1.97], ["Sr", 0.01, 1.97, 1.98], ["Sr", 0.0, -1.97, 1.98], ["O", -3.89, 0.01, 0.03], ["O", 3.9, -0.01, 0.0]]}}}, "notes": {"on all the methods": ["The perfect crystal gains by a distortion that a defect or a carrier set off in another calculation, so it is probably unstable at 0 K. These numbers count from the undistorted form, and a state whose cell has taken up that distortion comes out too low.", "Charges from +1 to −1 were calculated, in a supercell of 60 atoms whose images lie 9.6 Å apart. There, at one mean-value k-point, away from Γ, VASP relaxed eleven defect structures with PBEsol, and then, with r²SCAN, the best at each charge that the defect held. A relaxation stops, often at its first step in the second functional, once it is predicted to gain under 4 meV more in the first or 8 meV in the second (16 after its first step), and that gain is counted. One that runs out of steps may have up to 50 meV left. The size correction (after Kumagai and Oba) uses a static permittivity taken as over 200. In our DFT code's perturbation theory with r²SCAN a polar vibration is imaginary, at 91i cm⁻¹, so the crystal has no static permittivity of its own, and that vibration is taken as real and very soft. Of the structures in PBEsol, 4 began from random distortions, at a charge of +1. Where PBEsol left other forms near the best there, the lowest few were relaxed in r²SCAN too. That stage found no clearly lower state that is counted.", "At a charge of −1 the extra electrons spread widely from each of the search's usual starting structures that settled in PBEsol, whose conduction band lies too low. So two distorted starting structures were relaxed again at a k-point where that band lies 0.10 eV higher. None gave a settled structure with those electrons localised in the gap. A DX centre isn't ruled out.", "Only the nearest neighbours are listed, so longer bonds may be left out.", "Every value leaves out spin–orbit coupling, which in r²SCAN narrows the host's gap by 0.02 eV (1%).", "The host was relaxed with its symmetry kept. On a coarser k-mesh that both codes took, VASP's gap with the supercell's PAW files differs from our DFT code's in HSE06 by −0.077 eV (−2.3%), and in DD-RSH-CAM by −0.089 eV (−2.1%). The conduction-band bottom is set by our DFT code's gap, so depths below it from VASP's cells would change by as much against VASP's own.", "DD-RSH-CAM's share of exact exchange comes from the electronic permittivity in r²SCAN, and wasn't made self-consistent. Fitted to the screening in the random-phase approximation on r²SCAN's bands, its inverse range is 1.43 Å⁻¹.", "The search can still miss a lower structure. In 91 settled defects of a random sample, twelve further random starting structures at each charge that they held lowered the least energy at some Fermi level by over 0.1 eV in 11, in r²SCAN's first supercell. The median of those falls was 0.4 eV (17% of the gap), and the largest 1.9 eV. Counting unstable charges too, 27 of 424 states fell by over 0.1 eV. This record's values include no such further random structures.", "To scale any error here, 0.1 eV is 3% of this crystal's gap in HSE06. The tests and other runs of ours that the methods' notes cite mostly used earlier builds of the programs."], "on r²SCAN": ["Its formation energy is below zero at every Fermi level, so either the crystal takes up this defect in bulk, or a competing phase that would limit it isn't listed.", "Aligned by the mean electrostatic potential, HSE06's valence-band top lies 0.70 eV below r²SCAN's, and its conduction-band bottom 0.39 eV above r²SCAN's, whose gap is 2.24 eV with the supercell's settings. Unless it is said below, a deep level stays put while those edges move, so its depth changes by that edge's shift.", "With r²SCAN, VASP also relaxed the states that are stable or nearly so in a larger supercell, of 130 atoms whose images lie 12.4 Å apart, and corrected them likewise. That changed their energies by −0.05 eV at +1. The results include those changes, while the structures are the first cell's. Any other charge takes the change of the nearest one that was repeated. Counting from the valence-band top, the first cell alone gave (+1/0) shallow, under 0.01 eV from the conduction-band bottom by a hydrogen-like model.", "The level (+1/0) is shallow: no deeper state of its electron was found by a search that began in PBEsol, and a hydrogen-like model with a calculated band mass of 0.89 free-electron masses binds it by under 0.01 eV.", "At a charge of +1, it has 2 Ti at 2.05 Å and 4 Sr at 2.79 Å, where O had 2 Ti at 1.95 Å and 4 Sr at 2.76 Å.", "H₂ and O₂ are taken as no richer than at 1000 K and 1 bar, and all else is at 0 K. ", "In such a compound of Ti, HSE06's gap may be too wide as well as too narrow, and the levels' depths err with it. The edges' error also passes into the formation energies of charged states, and of those with a shallow or localised carrier.", "The chemical potentials rest on energies at 0 K in r²SCAN, by our DFT code, of the elements, the host and any competing phases, each relaxed within its symmetry and searched for lower magnetic states in small cells. Those phases were picked from lists of known and predicted crystals by earlier calculations and learned potentials' estimates, so one may have been missed. Unmeasured cells that seem to be only the host with a little of the guest weren't counted."], "on HSE06": ["Our DFT code then relaxed the perfect cell and two of the defect's structures in HSE06, on the same lattice. The perfect cell's atoms hardly moved. The valence-band top is the perfect cell's highest level, moved by HSE06's step from its k-point to the true top, and the gap of 3.3 eV is HSE06's by our DFT code.", "At each structure's end our DFT code searched for a lower electronic state, with the net spin free. The atoms were held in that search, so it can miss a state that is lower only once they have moved. For the states that count it found none more than 0.03 eV lower.", "With r²SCAN, VASP also relaxed the states that are stable or nearly so in a larger supercell, of 130 atoms whose images lie 12.4 Å apart, and corrected them likewise. That changed their energies by −0.05 eV at +1. HSE06 wasn't run in that cell, and its energies at those charges are given the same changes. Any other charge takes the change of the nearest one that was repeated.", "As the Fermi level rises through the gap, the defect's charge goes from +1 to 0. (+1/0) is shallow: no deeper state of its electron was found, and a hydrogen-like model with a calculated band mass of 0.89 free-electron masses binds it by under 0.01 eV. No negative state was found to be stable in the gap.", "Counting from the valence-band top, the study from r²SCAN's energies, in the same gap, has (+1/0) shallow, under 0.01 eV from the conduction-band bottom by a hydrogen-like model.", "At a charge of +1, it has 2 Ti at 2.07 Å and 4 Sr at 2.78 Å, where O had 2 Ti at 1.95 Å and 4 Sr at 2.76 Å.", "In HSE06 some of the charge is in a band at a charge of 0, so that state is left out.", "The defect's own relaxation in HSE06 gained 0.02 eV at +1.", "These further numbers aren't settled. A state at a charge of 0 isn't counted, since some of the charge is in a band. If it is counted, then by HSE06's own states, at +1 and 0, (+1/0) lies 0.24 eV inside the conduction band. The energy of so spread an electron depends on the cell. At its one k-point, the perfect crystal's lowest empty level lies 0.43 eV above the conduction-band bottom, and the electron gains up to 0.18 eV by exchange with itself.", "A shallow level's depth isn't the hybrid's own, since the model takes the mass and permittivity that the study in r²SCAN used. In such a compound of Ti, HSE06's gap may be too wide as well as too narrow, and the levels' depths err with it."], "on DD-RSH-CAM": ["Our DFT code then relaxed the perfect cell and two of the defect's structures in DD-RSH-CAM, on the same lattice. The perfect cell's atoms hardly moved. The valence-band top is the perfect cell's highest level, moved by DD-RSH-CAM's step from its k-point to the true top, and the gap of 4.3 eV is DD-RSH-CAM's by our DFT code. DD-RSH-CAM's share of exact exchange falls from 100% at short range to 18% at long range, which is the inverse of the crystal's electronic permittivity, and is half way between at 0.3 Å. Where a band edge is made of d levels whose shell isn't full, DD-RSH-CAM's gap can be far too wide: by 1 to 3 eV in the monoxides from MnO to NiO (Liu et al., 2020, J. Phys.: Condens. Matter 32, 015502). In our tests it is 0.7 eV too wide in TiO₂, whose shell is empty, and in LiCoO₂, whose cobalt has no moment, it is 6.5 eV where HSE06 gives 4.2.", "At each structure's end our DFT code searched for a lower electronic state, with the net spin free. The atoms were held in that search, so it can miss a state that is lower only once they have moved. For the states that count it found none more than 0.03 eV lower.", "With r²SCAN, VASP also relaxed the states that are stable or nearly so in a larger supercell, of 130 atoms whose images lie 12.4 Å apart, and corrected them likewise. That changed their energies by −0.05 eV at +1. DD-RSH-CAM wasn't run in that cell, and its energies at those charges are given the same changes. Any other charge takes the change of the nearest one that was repeated.", "As the Fermi level rises through the gap, the defect's charge goes from +1 to 0. (+1/0) lies 3.94 eV above the valence-band top and 0.33 eV below the conduction-band bottom. No negative state was found to be stable in the gap.", "Counting from the valence-band top, the study from r²SCAN's energies, in HSE06's gap of 3.3 eV, has (+1/0) shallow, under 0.01 eV from the conduction-band bottom by a hydrogen-like model.", "At a charge of +1, it has 2 Ti at 2.08 Å and 4 Sr at 2.79 Å, where O had 2 Ti at 1.95 Å and 4 Sr at 2.76 Å. At a charge of 0, with one unpaired electron and 77% of the atoms' spin on one Ti, it has 2 Ti at 2.05 to 2.08 Å and 4 Sr at 2.77 to 2.80 Å, where O had 2 Ti at 1.95 Å and 4 Sr at 2.76 Å.", "The defect's own relaxation in DD-RSH-CAM gained 0.03 eV at +1 and 0.38 eV at 0.", "At a charge of 0 the defect can capture a hole from the valence-band top, which frees 3.94 eV. The atoms then move, by 1.0 amu^½ Å in mass-weighted distance, and give 0.70 eV to phonons, so the emission peaks at 3.24 eV. Of that relaxation, 0.12 eV is the correction for the cell's size, mostly for the ions' polarisation beyond it. The motion and its forces are only those within the cell. By the forces that set off that motion, the phonons' mean energy is 97 meV, and so the Huang–Rhys factor is 7.2. That makes the band 0.61 eV wide at half its height in the cold, and 0.63 eV at 300 K. The two states' parabolas cross 3.8 eV up, which is the classical barrier to capture without light. Any error in DD-RSH-CAM's gap passes into these energies. Stiff modes rule the phonons' mean energy, so the Huang–Rhys factor is a lower bound. This hybrid's light, as it's calculated here, wasn't checked against measurement."]}, "run_times": ["HSE06 single point, with a search for lower states, in our DFT code (60 atoms): 207 s on 8 vCPUs (AMD EPYC).", "HSE06 relaxation, with a search for lower states, in our DFT code, 3 runs (60 atoms): 86 to 2,659 s each on 8 vCPUs (AMD EPYC, Intel Xeon).", "HSE06 band edges of the host in our DFT code (5 atoms): 6 s on 16 vCPUs (AMD EPYC).", "DD-RSH-CAM single point, with a search for lower states, in our DFT code, 2 runs (60 atoms): 101 to 386 s each on 8 vCPUs (AMD EPYC).", "DD-RSH-CAM relaxation, with a search for lower states, in our DFT code, 3 runs (60 atoms): 120 to 2,936 s each on 8 vCPUs (AMD EPYC, Intel Xeon).", "DD-RSH-CAM band edges of the host in our DFT code (5 atoms): 7 s on 16 vCPUs (AMD EPYC).", "HSE06 single point of a reference in our DFT code, 2 runs (2 atoms): 5 to 10 s each on 8 vCPUs (AMD EPYC).", "r²SCAN single point, with a search for lower states, in our DFT code, 2 runs (60 atoms): 37 to 43 s each on 8 vCPUs (AMD EPYC).", "r²SCAN single point of a reference in our DFT code, 2 runs (2 atoms): 4 to 9 s each on 8 vCPUs (AMD EPYC)."]}